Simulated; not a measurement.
{"formula": "Li2Nd2Si3", "space_group": "Cmcm", "property": "Seebeck coefficient against doping and temperature", "of": {"carriers": "electrons"}, "method": {"name": "Boltzmann equation at a constant relaxation time, on r²SCAN's bands with spin–orbit coupling", "program": "VASP 6.6.1 and BoltzTraP2 26.3.1", "known_error": "In our tests on six undoped semimetals at 300 K, it had the wrong sign in four, and missed the measured coefficients by 9 to 177 μV/K. In later tests with our DFT code on ScAs and WSi₂, whose bands overlap by over 1 eV, it had the right signs, and missed their small coefficients by up to 7 μV/K. Our only test on a doped crystal whose bands overlap by over 0.1 eV in r²SCAN was Cu₃SbSe₄, which is really a semiconductor, and there it missed measured coefficients by up to 340 μV/K."}, "notes": ["The bands are VASP's, with its own PAW files, since our DFT code can't give spin–orbit coupling with the PAW files that we made to hold 4f in the core. So their gap without the coupling can differ from the ground state's.", "BoltzTraP2 interpolated the bands from 695 k-points that symmetry leaves distinct, and misses further points near the edges by about 18 meV.", "Each mass is that of one parabolic band with as many electrons and the same conductivity or Seebeck coefficient. Those are of the electrons alone, and count the undoped crystal's own among them.", "The values without an axis are for grains of all orientations side by side.", "While one sign of carrier conducts, the coefficient depends on how the relaxation time changes with energy, and not on its length. The second set of values has scattering in proportion to the density of states, which in doped crystals missed measurements by more, nearly always falling short, and sometimes had the wrong sign. Among undoped semimetals it had the measured sign in CoSi, NbP, NbAs, TaAs and ScAs, but on r²SCAN's bands not in Fe₂VAl.", "Doping only moves the Fermi level in the static crystal's bands, which is crude at 10²¹ per cm³. Phonon drag and polarons are left out, and whether the crystal can be so doped or so heated isn't calculated.", "The remaining notes are on the crystal's structure and ground state.", "Nd is calculated as trivalent, with its 4f electrons held in the core, so their moment and levels are left out. Its PAW file is pslibrary's, regenerated with an added f projector that was set by agreement with VASP."], "caution": "Some of these results are doubtful; see the notes after them.", "values": {"seebeck_coefficient_microvolt_per_K": null}, "structure": {"cell": {"a": 4.412, "b": 18.525, "c": 6.825}, "sites": [["Li", "8f", 0, 0.1887, 0.0605], ["Nd", "4c", 0, 0.3416, 0.25], ["Nd", "4c", 0, 0.5525, 0.25], ["Si", "4c", 0, 0.7197, 0.25], ["Si", "8f", 0, 0.0574, 0.5759]], "relaxed_in": "r²SCAN", "starting_structure": "a calculated one from the Materials Project"}, "ground_state": {"method": "r²SCAN", "program": "our DFT code", "energy_above_hull_meV_per_atom": 0, "magnetic_order_without_4f_moments": "none"}, "notes_on_the_results": {"notes": ["The interpolation misses further points near the edges by about 18 meV, which is more than our check allows. So the figures are only a guide, and aren't counted as this crystal's values.", "The undoped crystal's own electrons and holes change the coefficient by 10 μV/K or more up to 10²¹ per cm³ at 300 K, up to 10²¹ at 600 K and up to 10²¹ at 900 K, and the second set's often at heavier doping and lower temperature too. Those values hang on the overlap, and on giving electrons and holes the same relaxation time. r²SCAN can close a real gap.", "The bands have an overlap of 0.38 eV, against an overlap of 0.42 eV without spin–orbit coupling. A narrow gap or an overlap can change much with the method, and these results with it. The 4f electrons of Nd are held in the core. That leaves out their moments, which would scatter the carriers, and their levels, which may lie in the gap and trap them.", "Within 0.3 eV of their bottom, the conduction bands have minima at a point near k = (0.13, 0.99, 0.48) (2 valleys), at a point near k = (0.13, 0.96, 0.5) (2 valleys, 0.02 eV higher), at a point near k = (0, 0.1, 0.43) (4 valleys, 0.08 eV higher) and at a point near k = (0.14, 1, 0.03) (2 valleys, 0.14 eV higher). Here k is in the reciprocal axes of the conventional cell. Valleys with a barrier of under 15 meV between them count as one.", "If the real crystal has a gap, even HSE06 may leave it too narrow or closed, since the structure was relaxed without one, which can move the bonds that set it.", "The undoped values hang on the overlap, and the coefficient above all on the assumption that electrons and holes have the same relaxation time. At 300, 600 and 900 K the two sets disagree even in its sign, so the bands alone don't settle it.", "The highest power factor is sought among the dopings of 10¹⁷ to 10²¹ per cm³ that give the coefficient the carriers' own sign, and leave the Fermi level within 0.5 eV of the overlap. At 600 and 900 K it is still rising at one of those limits. At 300, 600 and 900 K its coefficient is under 100 μV/K in size, so the carriers' own conduction of heat would leave a poor thermoelectric."]}, "run_times": {"this_property": ["VASP, r²SCAN single point, 2 runs (14 atoms): 72 s (20 k-points, light settings) and 2.7 min (80 k-points) on 4 vCPUs (Intel Xeon).", "VASP, r²SCAN single point (14 atoms, 162 k-points): 2.5 min on 16 vCPUs (AMD EPYC).", "VASP, r²SCAN single point with band energies (14 atoms, 162 k-points, bands at 462 k-points): 13 min on 16 vCPUs (AMD EPYC).", "VASP, r²SCAN+SOC single point with band energies, 4 runs (14 atoms, 200 k-points): from 17 min (bands at 40 k-points) to 56 min (bands at 267 k-points) on 32 vCPUs, summing to 2.5 h.", "BoltzTraP2, band interpolation and Boltzmann transport (14 atoms, 12 bands, 695 irreducible k-points): 18 s on 4 vCPUs (AMD EPYC).", "BoltzTraP2, band interpolation and search for valleys (14 atoms, 12 bands, 695 irreducible k-points): 14 s on 4 vCPUs (AMD EPYC).", "Together these used 85 vCPU-hours."]}}